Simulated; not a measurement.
{"formula": "Ca2P2S6", "space_group": "P2_1/c", "property": "Seebeck coefficient against doping and temperature", "of": {"carriers": "holes"}, "method": {"name": "Boltzmann equation at a constant relaxation time, on HSE06's bands with spin–orbit coupling, as our own script fitted them to its levels and r²SCAN's", "program": "The DFT code and BoltzTraP2 26.3.1", "known_error": "In our only tests with gaps over 1 eV in r²SCAN, on three oxides and TiCoSb, whose gaps reach 2.2 eV, it fell short of all 14 measured coefficients, typically by a third. Our checks add no k-points between the lines that a note describes, so a value can occasionally be off by several times what they show, above all where many bands cross near an edge, as in a supercell."}, "notes": ["Each mass is that of one parabolic band with as many holes and the same conductivity or Seebeck coefficient.", "The values without an axis are for grains of all orientations side by side. In so low a symmetry the axes are the conductivity's principal ones, which are found anew at each doping and temperature.", "While one sign of carrier conducts, the coefficient depends on how the relaxation time changes with energy, and not on its length. The second set of values has scattering in proportion to the density of states, which in doped crystals missed measurements by more, nearly always falling short, and sometimes had the wrong sign.", "Doping only moves the Fermi level in the static crystal's bands, which is crude at 10²¹ per cm³. Phonon drag and polarons are left out, and whether the crystal can be so doped or so heated isn't calculated.", "The remaining notes are on the crystal's structure and ground state.", "The gap in r²SCAN is typically 20 to 30% too narrow, by our tests."], "caution": "Some of these results are doubtful; see the notes after them.", "structure": {"cell": {"a": 6.575, "b": 7.316, "c": 11.135, "beta": 124.07}, "sites": [["Ca", "4e", 0.2134, 0.1193, 0.2525], ["P", "4e", 0.1351, 0.6087, 0.0659], ["S", "4e", 0.0797, 0.1937, 0.9324], ["S", "4e", 0.2748, 0.6933, 0.9531], ["S", "4e", 0.3832, 0.0067, 0.7592]], "relaxed_in": "r²SCAN", "starting_structure": "a calculated one from the Materials Project"}, "values": {"net_doping_per_cm3": [1e+18, 1e+19, 1e+20, 1e+21], "seebeck_coefficient_microvolt_per_K": {"300 K": [693, 495, 299, 118], "600 K": [762, 564, 366, 170], "900 K": [794, 595, 397, 198]}, "seebeck_coefficient_with_scattering_by_density_of_states_microvolt_per_K": {"300 K": [647, 449, 255, 81], "600 K": [732, 534, 336, 148], "900 K": [775, 577, 379, 185]}, "seebeck_coefficient_by_axis_microvolt_per_K": {"best conducting": {"300 K": [700, 502, 306, 124], "600 K": [768, 569, 371, 175], "900 K": [796, 598, 399, 200]}, "second": {"300 K": [683, 485, 288, 99], "600 K": [745, 546, 348, 152], "900 K": [778, 579, 381, 183]}, "third": {"300 K": [696, 498, 303, 134], "600 K": [779, 581, 383, 190], "900 K": [812, 613, 415, 217]}}, "conductivity_over_relaxation_time_1e18_per_ohm_m_s": {"300 K": [0.012, 0.12, 1.2, 10], "600 K": [0.0087, 0.087, 0.86, 7.7], "900 K": [0.0068, 0.068, 0.67, 6.1]}, "conductivity_over_relaxation_time_by_axis_1e18_per_ohm_m_s": {"best conducting": {"300 K": [0.018, 0.18, 1.8, 16], "600 K": [0.014, 0.14, 1.3, 12], "900 K": [0.011, 0.11, 1.1, 9.8]}, "second": {"300 K": [0.013, 0.13, 1.3, 10], "600 K": [0.0083, 0.083, 0.81, 6.9], "900 K": [0.006, 0.059, 0.59, 5.2]}, "third": {"300 K": [0.0054, 0.054, 0.52, 4.5], "600 K": [0.0042, 0.042, 0.42, 3.9], "900 K": [0.0036, 0.036, 0.35, 3.4]}}, "fermi_level_below_the_valence_band_top_eV": {"300 K": [-0.15, -0.09, -0.03, 0.05], "600 K": [-0.36, -0.24, -0.12, 0.02], "900 K": [-0.58, -0.4, -0.22, -0.03]}, "conductivity_mass_in_electron_masses": {"300 K": [2.3, 2.3, 2.4, 2.8], "600 K": [3.2, 3.2, 3.3, 3.7], "900 K": [4.2, 4.2, 4.2, 4.6]}, "seebeck_mass_in_electron_masses": {"300 K": [4.7, 4.7, 4.7, 4.4], "600 K": [4.0, 4.0, 4.0, 3.7], "900 K": [3.4, 3.4, 3.4, 3.2]}, "highest_power_factor_over_relaxation_time_1e10_W_per_m_K2_s": {"300 K": 16, "600 K": 22, "900 K": 24}, "doping_at_that_power_factor_per_cm3": {"300 K": 5e+20, "600 K": 8e+20, "900 K": 1e+21}, "seebeck_coefficient_at_that_power_factor_microvolt_per_K": {"300 K": 168, "600 K": 186, "900 K": 198}, "gap_of_these_bands_eV": 4.22}, "ground_state": {"method": "r²SCAN", "program": "dft", "energy_above_hull_meV_per_atom": 0, "magnetic_order": "none"}, "notes_on_the_results": {"notes": ["The bands are r²SCAN's, corrected by a fit to HSE06's own levels at 36 k-points. Near the edges the fit misses a point that is left out of it by about 5 meV, on average.", "The bands have a gap of 4.22 eV, against a gap of 3.52 eV in r²SCAN with spin–orbit coupling.", "Within 0.3 eV of their top, the valence bands have maxima at a point near k = (0.48, 0.27, −0.34) (4 valleys), at the zone-boundary point k = (0.5, 0, 0) (one valley, 0.04 eV lower), at a point near k = (0.38, 0.23, −0.7) (2 valleys, 0.27 eV lower) and at a point near k = (0, 0, 0.31) (2 valleys, 0.28 eV lower). Here k is in the reciprocal axes of the conventional cell. Valleys with a barrier of under 15 meV between them count as one. Where two bands cross, the interpolation can make the crossing look like a valley.", "The sums count the calculated bands' states within 1.2 eV of the band edges, with BoltzTraP2's limit on the Fermi function's argument (fd._FD_XMAX) set to 60. For the second set, our script finds the mean squared velocity at each energy in bins of 0.005 meV, on up to eight randomly shifted k-meshes.", "BoltzTraP2 interpolated the bands from 782 k-points that symmetry leaves distinct, and misses further points near the edges by about 2 meV. The crystal's lattice planes lie up to 9.2 Å apart, so each k-point near a band edge was put on a line of 12 across the zone, at right angles to those planes. As a check, the sums were repeated with lines of half as many, and with a Fourier series that is smoother from one line to the next, each time with other random shifts. That changes the given tables of Seebeck coefficients and conductivities by 2% or less, with a coefficient's size taken as at least 86 μV/K and at most 500.", "The highest power factor is sought among the dopings of 10¹⁷ to 10²¹ per cm³ that give the coefficient the carriers' own sign, and leave the Fermi level within 0.5 eV of the gap. At 900 K it is still rising at one of those limits."]}, "run_times": {"this_property": ["r²SCAN+SOC single point with band energies, 13 runs (20 atoms, 24 k-points): from 18 s (bands at 6 k-points) to 8.7 min (bands at 89 k-points) on 16 vCPUs, summing to 33 min.", "Gaussian-process model of a hybrid's correction to the bands, 3 runs: 2 to 3 s each on 4 vCPUs (AMD EPYC), summing to 7 s.", "HSE06+SOC single point with band energies, 2 runs (20 atoms, 12 k-points, light settings): 2.3 min (bands at 12 k-points) and 2.9 min (bands at 18 k-points) on 32 vCPUs (AMD EPYC).", "BoltzTraP2, band interpolation and Boltzmann transport, 3 runs (20 atoms, 22 bands): from 17 s (509 irreducible k-points) to 21 s (782 irreducible k-points) on 4 vCPUs (Intel Xeon), summing to 58 s.", "BoltzTraP2, band interpolation and search for valleys (20 atoms, 22 bands, 256 irreducible k-points): 3 s on 4 vCPUs (Intel Xeon).", "Together these used 12 vCPU-hours."]}}